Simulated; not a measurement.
{"formula": "ZnNi2WO6", "space_group": "R3", "property": "infrared spectrum", "method": {"name": "r²SCAN+U (U = 2.4 eV on Ni and 3 eV on W), from the harmonic vibrations at Γ and the Born charges, with those charges from Berry phases, and with the electronic permittivity in HSE06", "program": "dft", "known_error": "In our tests of r²SCAN on 200 measured infrared and Raman lines of 41 crystals, half of the frequencies were within 1.6% and nine in ten within 7%, soft ones worst, but no intensity was compared with a measurement; none of those tests was on a magnet."}, "notes": ["In our tests HSE06's electronic permittivity was 5% below the measured one in MnO, and 7 to 25% below PBEsol+U's in four oxides.", "By symmetry, the optical modes are 9A + 9E, seen in both Raman and infrared spectra.", "Only a few kinds of bond are examined in naming a mode's motion, so it may also stretch others.", "The lines are at their harmonic, transverse frequencies. Stability away from Γ wasn't calculated. Intensities are areas, averaged over directions and for a mole of the formula as it's written. A relative one has the largest as 100. Brackets give the direction of the field that is absorbed. Only the main shares of the kinetic energy are given.", "The values leave out spin–orbit coupling.", "The remaining notes are on the crystal's structure and ground state.", "In our tests on oxides of divalent Mn or Ni, the gap in r²SCAN with a U was mostly too narrow, by up to 1.8 eV.", "r²SCAN+U can choose the wrong magnetic order, or give one to a crystal that really has none."], "structure": {"cell": {"a": 5.122, "c": 13.944}, "sites": [["Zn", "3a", 0, 0, 0], ["Ni", "3a", 0, 0, 0.2232], ["Ni", "3a", 0, 0, 0.724], ["W", "3a", 0, 0, 0.522], ["O", "9b", 0.0216, 0.6843, 0.1286], ["O", "9b", 0.0441, 0.3734, 0.2879]], "relaxed_in": "r²SCAN+U (U = 2.4 eV on Ni and 3 eV on W)", "starting_structure": "a calculated one, made by putting other elements into a structure from the Materials Project or the Crystallography Open Database and relaxing it with the learned potential PET-OMat"}, "values": {"infrared_active_lines": 18, "strongest_line_cm-1": 668, "its_intensity_km_per_mol": 1925, "total_intensity_km_per_mol": 8301, "highest_polar_longitudinal_frequency_cm-1": 831, "lines": [{"frequency_cm-1": 83, "symmetry": "A (∥ c)", "relative_intensity": 12, "raman_active": true, "kinetic_energy": "Zn 79%"}, {"frequency_cm-1": 156, "symmetry": "A (∥ c)", "relative_intensity": 3, "raman_active": true, "kinetic_energy": "Ni 70%, W 26%"}, {"frequency_cm-1": 174, "symmetry": "E (⊥ c)", "relative_intensity": 0, "raman_active": true, "kinetic_energy": "W 35%, Zn 34%, Ni 16%"}, {"frequency_cm-1": 191, "symmetry": "E (⊥ c)", "relative_intensity": 18, "raman_active": true, "kinetic_energy": "Ni 38%, Zn 31%, O 23%"}, {"frequency_cm-1": 233, "symmetry": "E (⊥ c)", "relative_intensity": 4, "raman_active": true, "kinetic_energy": "Ni 67%, O 31%"}, {"frequency_cm-1": 265, "symmetry": "A (∥ c)", "relative_intensity": 12, "raman_active": true, "kinetic_energy": "Ni 76%, O 19%"}, {"frequency_cm-1": 270, "symmetry": "E (⊥ c)", "relative_intensity": 10, "raman_active": true, "kinetic_energy": "O 46%, Ni 35%"}, {"frequency_cm-1": 313, "symmetry": "A (∥ c)", "relative_intensity": 15, "raman_active": true, "kinetic_energy": "O 61%, W 19%"}, {"frequency_cm-1": 334, "symmetry": "E (⊥ c)", "relative_intensity": 37, "raman_active": true, "kinetic_energy": "O 93%"}, {"frequency_cm-1": 377, "symmetry": "A (∥ c)", "relative_intensity": 29, "raman_active": true, "kinetic_energy": "O 90%"}, {"frequency_cm-1": 396, "symmetry": "E (⊥ c)", "relative_intensity": 68, "raman_active": true, "kinetic_energy": "O 87%"}, {"frequency_cm-1": 427, "symmetry": "A (∥ c)", "relative_intensity": 0, "raman_active": true, "kinetic_energy": "O 98%"}, {"frequency_cm-1": 454, "symmetry": "E (⊥ c)", "relative_intensity": 62, "raman_active": true, "kinetic_energy": "O 96%"}, {"frequency_cm-1": 538, "symmetry": "A (∥ c)", "relative_intensity": 23, "raman_active": true, "kinetic_energy": "O 98%"}, {"frequency_cm-1": 588, "symmetry": "E (⊥ c)", "relative_intensity": 5, "raman_active": true, "kinetic_energy": "O 96%", "motion": "stretches Zn–O"}, {"frequency_cm-1": 608, "symmetry": "A (∥ c)", "relative_intensity": 23, "raman_active": true, "kinetic_energy": "O 97%", "motion": "stretches W–O"}, {"frequency_cm-1": 668, "symmetry": "E (⊥ c)", "relative_intensity": 100, "raman_active": true, "kinetic_energy": "O 93%", "motion": "stretches W–O"}, {"frequency_cm-1": 811, "symmetry": "A (∥ c)", "relative_intensity": 8, "raman_active": true, "kinetic_energy": "O 99%", "motion": "stretches W–O"}]}, "ground_state": {"method": "r²SCAN+U", "program": "dft", "energy_above_hull_meV_per_atom": 50, "magnetic_order": "antiferromagnetic"}, "notes_on_the_results": {"notes": ["The Born charges, as means over directions and each element's atoms, are 2.59 for Zn, 2.06 for Ni, 6.92 for W and −2.27 for O. A line's dipole needn't follow from the mean Born charges, since their principal values run from 1.32 to 2.63 for Ni and from −4.01 to −1.16 for O."]}, "run_times": {"this_property": ["r²SCAN+U finite-difference Γ-point phonons with their ground state (20 atoms, 81 k-points, spin-polarised): 6.4 min on 16 vCPUs (Intel Xeon).", "r²SCAN+U single point with Berry-phase polarisation, 21 runs (20 atoms, 6×6×6 k-mesh, spin-polarised): 20 s to 2.5 min each on 16 vCPUs (Intel Xeon), summing to 29 min.", "HSE06 single point (20 atoms, 25 k-points, spin-polarised): 32 s on 16 vCPUs (Intel Xeon).", "HSE06 DFPT permittivity and Born charges with their ground state (20 atoms, 25 k-points, further k-points of its own for the field's response, spin-polarised): 6.6 min on 32 vCPUs (Intel Xeon).", "Together these used 13 vCPU-hours."]}}